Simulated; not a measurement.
{"formula": "Ta3N5", "space_group": "Cmcm", "property": "Raman spectrum", "method": {"name": "harmonic modes at Γ, from force constants, Born charges and Raman tensors by perturbation theory in r²SCAN, with Placzek's formula for a powder's areas at 532 nm and 300 K, off resonance", "program": "The DFT code, with our own scripts for the modes, their symmetries and their areas", "known_error": "In our tests on 40 insulators, half of 110 measured Raman lines were met within 1.4%, and nine in ten within 7%; the line of largest area was the one that is measured strongest in 8 of 10 crystals (whose spectra we took from memory), and no efficiency was set against a measured one."}, "notes": ["Strongest means of largest area. Widths aren't calculated, and a narrow line may stand taller.", "The values leave out spin–orbit coupling.", "The remaining notes are on the crystal's structure and ground state.", "The gap in r²SCAN is typically 20 to 30% too narrow, by our tests."], "caution": "Some of these results are doubtful; see the notes after them.", "values": {"lines_allowed_by_symmetry": 24, "strongest_line_cm-1": 127, "strongest_line_percent_of_area": 33, "strongest_line_efficiency_1e-9_per_cm_per_sr": 5000, "total_efficiency_1e-9_per_cm_per_sr": 15000, "lines": [{"frequency_cm-1": 103, "symmetry": "Ag", "area_percent_of_strongest": 8, "kinetic_energy_and_motion": "Ta 97%"}, {"frequency_cm-1": 127, "symmetry": "B1g", "area_percent_of_strongest": 100, "kinetic_energy_and_motion": "Ta 98%"}, {"frequency_cm-1": 269, "symmetry": "Ag", "area_percent_of_strongest": 15, "kinetic_energy_and_motion": "Ta 96%"}, {"frequency_cm-1": 408, "symmetry": "Ag", "area_percent_of_strongest": 21, "kinetic_energy_and_motion": "N 96%"}, {"frequency_cm-1": 501, "symmetry": "Ag", "area_percent_of_strongest": 27, "kinetic_energy_and_motion": "N 98%; stretches Ta–N"}, {"frequency_cm-1": 608, "symmetry": "Ag", "area_percent_of_strongest": 23, "kinetic_energy_and_motion": "N 99%; stretches Ta–N"}, {"frequency_cm-1": 744, "symmetry": "B1g", "area_percent_of_strongest": 53, "kinetic_energy_and_motion": "N 99%; stretches Ta–N"}, {"frequency_cm-1": 897, "symmetry": "Ag", "area_percent_of_strongest": 12, "kinetic_energy_and_motion": "N 100%; stretches Ta–N"}], "other_lines_cm-1": [89, 98, 122, 139, 170, 190, 232, 250, 470, 520, 528, 541], "optical_modes_by_where_symmetry_allows_them": {"Raman": "8Ag + 5B1g + 3B2g + 8B3g", "infrared": "7B1u + 7B2u + 4B3u", "neither Raman nor infrared": "3Au"}, "mean_electronic_permittivity": 9.44}, "structure": {"cell": {"a": 3.873, "b": 10.261, "c": 10.296}, "sites": [["Ta", "4c", 0, 0.1968, 0.25], ["Ta", "8f", 0, 0.1333, 0.56], ["N", "4c", 0, 0.763, 0.25], ["N", "8f", 0, 0.047, 0.1188], ["N", "8f", 0, 0.3079, 0.0741]], "relaxed_in": "r²SCAN", "starting_structure": "a measured one from the Crystallography Open Database"}, "ground_state": {"method": "r²SCAN", "program": "dft", "energy_above_hull_meV_per_atom": 0, "magnetic_order": "none"}, "notes_on_the_results": {"notes": ["Of the 24 lines, 8 are described in full, and 4 of the highest aren't listed at all. What is described has about 86% of the area, and takes in the 8 strongest.", "With a least direct gap of only 1.84 eV in r²SCAN, the Raman strengths are rough, and in our test a gap of 1.2 eV gave ZnO the wrong strongest line. They grow fast as a gap narrows, so any error in the gap shows in them, and a laser of 2.33 eV that is near the real gap, or above it, gives other strengths, by resonance.", "A separate calculation of its harmonic spectrum, by frozen waves, found no imaginary mode at its own wavevectors."]}, "run_times": {"this_property": ["r²SCAN DFPT Γ-point phonons, permittivity and Born charges with their ground state (16 atoms, 80 k-points, 448-point k-mesh for the field's response in a reduced basis): 3.9 min on 16 vCPUs (AMD EPYC).", "r²SCAN DFPT Raman tensors and χ⁽²⁾ with their ground state (16 atoms, 108 k-points, 1,176-point k-mesh for the field's response in a reduced basis): 55 min on 16 vCPUs (Intel Xeon).", "Together these used 16 vCPU-hours."]}}